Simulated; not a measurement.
{"material": "amorphous SiO₂/largely crystalline HfO₂ with an oxide layer of 75% La and 25% Mg", "family": "dipole layers between amorphous silica and largely crystalline hafnia", "design": {"dopant": "La", "codopant": "Mg", "share": 25}, "added_cations_1e14_per_cm2": {"La": 5.44, "Mg": 1.81}, "method": "Learned potentials made this structure. NEP89 quenched the two films, and PET-MAD relaxed them, and then, with every mass set to 25 u, melted the middle of the stack at 5000 K, held it at 3200 K for 4.5 ps, cooled it to 1400 K in 9 ps and then to 100 K, and relaxed it. r²SCAN at 500 eV (PAW, Γ point, dipole correction) then relaxed it for up to 12 steps, towards 0.12 eV/Å. Atoms tagged 0 stayed where the potentials put them, and those tagged 2 moved as one body. The undoped stacks' and crystalline oxides' values were calculated beforehand in the DFT code, with the same PAW files. A threshold shift is the vacuum step of a blank, which is the same stack with a layer of HfO₂, less this stack's.", "check_against_measurements": "This method missed its check: for six elements, differences between mean shifts were 0.32 V off, where 0.25 was allowed and predicting no change gives 0.44. That supports a large change's direction, and not its size. The other quantities are unchecked.", "limits": "There is no silicon channel, gate metal or fixed charge, and the layer was put at the interface by hand. The potentials have no explicit long-range electrostatics. PET-MAD's energies favour large dipoles more than r²SCAN's do, so it probably exaggerates differences between layers. The slab's free faces can set its gap. The melt's height is fixed by an assumed volume for each oxide, which the added thickness mostly repeats.", "note": "This is one small glass. Its step scatters from glass to glass by 0.6 to 1.2 V, depending on the layer, so only the mean of many is a prediction. A state's shares are as the DFT code divides it among the atoms, and another division would give other shares.", "zero_of_the_shifts": "The blank only adds HfO₂ to HfO₂, which should shift nothing, yet its vacuum step lies 0.26 ± 0.05 V from that of the stack with no layer, for an unknown cause. So the zero of these shifts is unsure by about that much, and those from the blank were mostly more negative than the measured ones.", "threshold_shift_of_all_cells_V": {"mean": -0.544, "standard_error": 0.069, "cells": 126, "mean_from_the_stack_with_no_layer": -0.279}, "r2SCAN": {"vacuum_step_hafnia_less_silica_eV": -0.178, "slab_gap_eV": 3.655, "highest_filled_state_shares": {"Si": 0.0, "O": 0.95, "Hf": 0.05, "La": 0.0, "Mg": 0.0}, "lowest_empty_state_shares": {"Si": 0.01, "O": 0.12, "Hf": 0.0, "La": 0.87, "Mg": 0.0}, "threshold_shift_V": -1.35, "largest_force_left_eV_per_angstrom": 0.091, "dopants": {"La": {"effective_coordination_number": 4.98, "oxygen_bond_angstrom": 2.405, "share_of_its_oxygens_on_Si": 0.41, "share_of_its_oxygens_on_Hf": 0.59}, "Mg": {"effective_coordination_number": 4.38, "oxygen_bond_angstrom": 2.011, "share_of_its_oxygens_on_Si": 0.33, "share_of_its_oxygens_on_Hf": 0.78}}, "Si_O_Si_bridges": 42, "oxygens_on_one_Si": 12, "O_O_bonds": 0}, "structure_from_the_learned_potentials": {"cell_angstrom": [10.5, 10.5, 29.0], "elements": "Si O O O O O O O O O Si O Si O O Si Si Si O O O O Si O O O O O Si O O Si O O O Si Si O O O O O O O O Si O Si O O Si Si Si O Si Si Si Si O O Si O O Si O O O Si O O Si O O O Hf Hf Hf O O Hf Hf O O O O Hf O O O Hf O O Hf O O O Hf O O Hf Hf Hf O Hf O O O O Hf O Hf O O O Hf Hf O O O O Hf O Hf O Hf O O O O Hf O O O O O O O Hf O O O O Hf Hf O O O La La O O O Mg O La O O La Mg La O O La", "tags": "1011111110001011000010010010010011111100010010001011111110001100110001112112111111112222111212121212212112212222211121222121221212221121112112221111111111111111111", "positions_angstrom": [[8.221, 1.741, 12.963], [1.604, 3.578, 8.608], [9.028, 1.677, 9.549], [10.22, 3.849, 10.335], [7.584, 8.331, 11.922], [8.198, 9.738, 9.849], [7.482, 3.905, 9.779], [8.367, 2.921, 11.841], [5.716, 9.743, 10.622], [5.848, 6.997, 8.971], [1.526, 3.075, 7.075], [8.261, 9.441, 5.344], [8.787, 3.104, 10.264], [1.726, 1.472, 7.01], [9.897, 6.922, 11.871], [0.659, 7.971, 11.713], [8.939, 3.014, 5.99], [4.393, 4.19, 7.017], [9.164, 0.213, 7.467], [5.529, 4.785, 5.959], [3.035, 9.572, 10.132], [5.599, 0.946, 6.172], [9.341, 0.075, 5.849], [2.234, 2.337, 15.566], [7.541, 5.536, 7.528], [2.897, 3.779, 6.411], [4.168, 1.317, 10.392], [0.413, 10.182, 5.587], [8.28, 0.438, 8.787], [2.069, 7.27, 12.295], [4.138, 5.215, 8.25], [7.196, 8.347, 5.976], [1.868, 5.233, 10.754], [7.694, 0.432, 12.161], [0.352, 9.275, 12.55], [5.299, 1.826, 13.843], [2.088, 8.696, 9.144], [4.87, 2.472, 15.28], [1.435, 9.415, 7.827], [3.192, 10.084, 5.939], [8.231, 4.339, 5.287], [2.55, 0.791, 12.708], [5.116, 2.912, 7.713], [6.744, 0.899, 8.502], [8.238, 6.764, 9.839], [7.1, 5.345, 5.969], [7.702, 2.66, 7.014], [7.386, 6.855, 8.472], [3.106, 7.518, 8.624], [7.171, 6.848, 5.288], [1.326, 3.822, 10.178], [4.303, 6.557, 9.096], [8.102, 9.773, 16.442], [7.485, 5.841, 12.329], [4.439, 10.324, 9.8], [8.328, 6.944, 11.465], [7.249, 9.724, 11.182], [1.708, 10.411, 6.571], [7.702, 8.119, 7.505], [9.097, 1.572, 5.198], [3.27, 1.77, 11.71], [3.653, 5.406, 13.034], [4.488, 10.1, 8.168], [6.295, 1.896, 7.311], [0.903, 8.15, 10.093], [7.866, 9.809, 18.126], [5.653, 8.899, 5.994], [4.717, 10.113, 6.559], [10.487, 3.394, 6.501], [2.139, 2.77, 11.094], [2.919, 5.985, 11.739], [4.211, 6.211, 10.702], [4.568, 5.865, 23.802], [1.024, 5.858, 20.062], [3.298, 6.838, 14.781], [6.006, 9.368, 22.275], [10.003, 2.615, 18.602], [6.396, 4.349, 17.885], [2.159, 8.534, 15.14], [10.019, 9.228, 18.482], [4.815, 5.661, 17.651], [3.204, 9.201, 19.119], [5.992, 2.447, 20.235], [8.971, 7.594, 19.056], [2.126, 5.867, 23.75], [0.756, 2.367, 22.27], [9.818, 9.367, 23.801], [4.892, 0.618, 21.984], [6.362, 5.865, 20.153], [6.594, 0.75, 19.298], [8.024, 2.117, 18.817], [10.141, 7.617, 21.987], [2.841, 9.029, 17.026], [4.893, 7.616, 21.988], [6.243, 7.115, 17.788], [10.142, 4.118, 21.986], [2.232, 7.462, 19.726], [2.126, 2.367, 23.743], [1.074, 7.913, 17.975], [8.672, 4.115, 23.378], [6.009, 2.367, 22.28], [7.191, 4.014, 19.675], [9.818, 5.866, 23.801], [7.024, 7.684, 19.482], [3.589, 7.163, 16.854], [4.892, 4.116, 21.987], [2.168, 0.614, 21.788], [0.988, 4.009, 17.973], [0.757, 5.868, 22.275], [2.126, 9.37, 23.748], [3.42, 4.114, 23.376], [7.377, 2.369, 23.757], [7.42, 4.112, 21.794], [10.366, 0.627, 18.967], [2.422, 3.996, 19.341], [3.628, 1.656, 17.034], [7.42, 0.622, 21.795], [0.996, 2.485, 20.132], [7.419, 7.616, 21.794], [4.567, 9.366, 23.799], [3.42, 0.615, 23.373], [7.296, 8.608, 15.661], [6.006, 5.865, 22.277], [8.909, 5.224, 15.773], [3.421, 7.615, 23.377], [7.377, 9.37, 23.748], [1.973, 5.285, 15.209], [2.17, 4.118, 21.789], [3.648, 3.874, 17.524], [8.671, 7.616, 23.378], [9.82, 2.365, 23.799], [10.141, 0.616, 21.983], [0.862, 9.195, 20.177], [4.18, 10.26, 16.276], [4.567, 2.364, 23.802], [3.217, 1.999, 19.101], [5.022, 7.761, 14.336], [1.898, 0.532, 19.593], [7.377, 5.868, 23.75], [4.92, 5.386, 15.583], [9.722, 9.468, 16.463], [2.169, 7.616, 21.793], [0.757, 9.367, 22.274], [8.672, 0.616, 23.378], [4.487, 2.606, 12.572], [6.874, 2.466, 13.704], [9.564, 1.693, 13.821], [6.918, 6.525, 14.874], [0.302, 3.668, 15.072], [3.506, 5.857, 19.296], [6.14, 9.387, 20.112], [9.07, 4.399, 19.149], [5.566, 9.539, 15.015], [7.532, 0.591, 15.77], [1.077, 0.035, 14.235], [9.646, 2.554, 16.672], [5.303, 0.291, 13.627], [10.1, 5.92, 17.694], [3.473, 3.968, 15.394], [6.08, 4.296, 11.453], [5.589, 1.351, 17.772], [1.972, 0.362, 17.5], [7.25, 2.74, 16.373]]}, "structure_after_r2SCAN": {"cell_angstrom": [10.5, 10.5, 29.0], "elements": "Si O O O O O O O O O Si O Si O O Si Si Si O O O O Si O O O O O Si O O Si O O O Si Si O O O O O O O O Si O Si O O Si Si Si O Si Si Si Si O O Si O O Si O O O Si O O Si O O O Hf Hf Hf O O Hf Hf O O O O Hf O O O Hf O O Hf O O O Hf O O Hf Hf Hf O Hf O O O O Hf O Hf O O O Hf Hf O O O O Hf O Hf O Hf O O O O Hf O O O O O O O Hf O O O O Hf Hf O O O La La O O O Mg O La O O La Mg La O O La", "tags": "1011111110001011000010010010010011111100010010001011111110001100110001112112111111112222111212121212212112212222211121222121221212221121112112221111111111111111111", "positions_angstrom": [[8.042, 1.679, 12.865], [1.604, 3.578, 8.608], [9.014, 1.67, 9.553], [10.094, 3.904, 10.248], [7.521, 8.271, 11.85], [8.169, 9.693, 9.792], [7.349, 3.826, 9.738], [8.287, 2.907, 11.812], [5.652, 9.691, 10.556], [5.848, 6.997, 8.971], [1.526, 3.075, 7.075], [8.261, 9.441, 5.344], [8.69, 3.098, 10.236], [1.726, 1.472, 7.01], [9.823, 6.816, 11.842], [0.57, 7.87, 11.632], [8.939, 3.014, 5.99], [4.393, 4.19, 7.017], [9.164, 0.213, 7.467], [5.529, 4.785, 5.959], [3.0, 9.441, 10.124], [5.599, 0.946, 6.172], [9.341, 0.075, 5.849], [1.926, 2.095, 15.311], [7.541, 5.536, 7.528], [2.897, 3.779, 6.411], [3.977, 1.26, 10.303], [0.413, 10.182, 5.587], [8.28, 0.438, 8.787], [1.967, 7.173, 12.277], [4.138, 5.215, 8.25], [7.196, 8.347, 5.976], [1.794, 5.219, 10.643], [7.571, 0.392, 12.035], [0.205, 9.217, 12.354], [5.079, 1.661, 13.659], [2.058, 8.613, 9.101], [4.595, 2.24, 15.097], [1.435, 9.415, 7.827], [3.192, 10.084, 5.939], [8.231, 4.339, 5.287], [2.359, 0.667, 12.573], [5.116, 2.912, 7.713], [6.744, 0.899, 8.502], [8.243, 6.714, 9.815], [7.1, 5.345, 5.969], [7.702, 2.66, 7.014], [7.386, 6.855, 8.472], [3.109, 7.512, 8.487], [7.171, 6.848, 5.288], [1.2, 3.816, 10.14], [4.293, 6.582, 9.051], [7.77, 9.634, 16.15], [7.36, 5.77, 12.253], [4.355, 10.267, 9.789], [8.253, 6.869, 11.446], [7.182, 9.649, 11.096], [1.708, 10.411, 6.571], [7.702, 8.119, 7.505], [9.097, 1.572, 5.198], [3.057, 1.688, 11.617], [3.546, 5.217, 12.861], [4.488, 10.1, 8.168], [6.295, 1.896, 7.311], [0.883, 7.989, 10.012], [7.525, 9.656, 17.825], [5.653, 8.899, 5.994], [4.717, 10.113, 6.559], [10.487, 3.394, 6.501], [1.923, 2.718, 11.066], [2.84, 5.938, 11.636], [4.123, 6.283, 10.646], [4.102, 5.572, 23.536], [0.566, 5.604, 19.796], [2.981, 6.633, 14.59], [5.54, 9.075, 22.009], [9.6, 2.356, 18.4], [5.954, 4.042, 17.672], [1.803, 8.303, 14.96], [9.621, 9.0, 18.199], [4.404, 5.379, 17.472], [2.786, 8.953, 18.924], [5.55, 2.146, 19.976], [8.541, 7.395, 18.828], [1.66, 5.574, 23.484], [0.29, 2.074, 22.004], [9.352, 9.074, 23.535], [4.426, 0.325, 21.718], [5.882, 5.573, 19.88], [6.21, 0.46, 19.05], [7.632, 1.86, 18.633], [9.675, 7.324, 21.721], [2.501, 8.79, 16.807], [4.427, 7.323, 21.722], [5.927, 6.791, 17.494], [9.676, 3.825, 21.72], [1.794, 7.2, 19.473], [1.66, 2.074, 23.477], [0.671, 7.662, 17.715], [8.206, 3.822, 23.113], [5.543, 2.074, 22.014], [6.756, 3.71, 19.442], [9.352, 5.573, 23.535], [6.605, 7.376, 19.244], [3.237, 6.929, 16.687], [4.426, 3.823, 21.721], [1.702, 0.322, 21.522], [0.581, 3.755, 17.729], [0.291, 5.575, 22.009], [1.66, 9.078, 23.482], [2.954, 3.822, 23.11], [6.911, 2.077, 23.491], [6.954, 3.819, 21.528], [9.995, 0.373, 18.71], [2.008, 3.72, 19.109], [3.282, 1.421, 16.814], [6.954, 0.329, 21.529], [0.592, 2.224, 19.888], [6.953, 7.324, 21.528], [4.101, 9.073, 23.533], [2.954, 0.322, 23.107], [6.942, 8.457, 15.429], [5.54, 5.573, 22.011], [8.492, 4.92, 15.638], [2.955, 7.322, 23.111], [6.911, 9.077, 23.482], [1.692, 5.044, 14.905], [1.704, 3.825, 21.523], [3.246, 3.618, 17.297], [8.205, 7.323, 23.112], [9.354, 2.072, 23.533], [9.675, 0.323, 21.717], [0.419, 8.919, 19.915], [3.795, 10.03, 15.984], [4.101, 2.071, 23.536], [2.814, 1.741, 18.874], [4.68, 7.559, 14.152], [1.512, 0.254, 19.343], [6.911, 5.575, 23.484], [4.559, 5.154, 15.414], [9.381, 9.3, 16.176], [1.703, 7.323, 21.527], [0.291, 9.074, 22.008], [8.206, 0.323, 23.112], [4.263, 2.522, 12.465], [6.632, 2.377, 13.516], [9.368, 1.563, 13.732], [6.573, 6.322, 14.861], [-0.015, 3.478, 14.948], [3.062, 5.584, 19.085], [5.73, 9.084, 19.826], [8.633, 4.136, 18.933], [5.214, 9.353, 14.735], [7.22, 0.439, 15.436], [0.88, -0.095, 14.132], [9.289, 2.252, 16.489], [5.116, 0.143, 13.35], [9.681, 5.676, 17.574], [3.175, 3.723, 15.114], [5.941, 4.212, 11.417], [5.215, 1.06, 17.532], [1.617, 0.114, 17.25], [6.954, 2.561, 16.174]]}, "run_times": ["melt and quench of 2 cells with the learned potential PET-MAD, 64 runs (163 atoms): 2,056 to 5,463 s each on 4 vCPUs (AMD EPYC, Intel Xeon).", "r²SCAN relaxation, 126 runs (163 atoms): 130 to 1,142 s each on 16 vCPUs (AMD EPYC, Intel Xeon).", "HSE06 single point, 4 runs (163 atoms): 418 to 1,018 s each on 16 vCPUs (AMD EPYC, Intel Xeon)."]}